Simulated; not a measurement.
{"formula": "AgCo(SeO4)2", "space_group": "C2/m", "property": "band gap", "method": {"name": "HSE06, without phonons or spin–orbit coupling", "program": "dft", "known_error": "In our tests on 44 magnetic insulators of 3d metals, HSE06 missed the measured gap, mostly an edge of absorption, by 0.7 eV on average, and was usually too wide."}, "notes": ["Whether the gap is direct is judged in the zone of the magnetic cell, which is twice as large as the crystal's primitive cell and folds its bands.", "HSE06 can hold up moments and open a false gap in a compound that is really a metal, as many with one d electron or a mixed valence are.", "The remaining notes are on the crystal's structure and ground state.", "r²SCAN+U can choose the wrong magnetic order, or give one to a crystal that really has none."], "structure": {"cell": {"a": 8.235, "b": 5.525, "c": 7.002, "beta": 92.13}, "sites": [["Ag", "2a", 0, 0, 0], ["Co", "2c", 0, 0, 0.5], ["Se", "4i", 0.3514, 0, 0.2698], ["O", "4i", 0.2392, 0, 0.4572], ["O", "4i", 0.2542, 0, 0.0595], ["O", "8j", 0.0306, 0.2556, 0.7232]], "relaxed_in": "r²SCAN+U (U = 2.3 eV on Co)", "starting_structure": "a calculated one, made by putting other elements into a structure from the Materials Project or the Crystallography Open Database and relaxing it with the learned potential PET-OMat"}, "values": {"band_gap_eV": 1.01, "gap_type": "indirect", "least_direct_gap_eV": 1.2, "sizes_of_the_largest_moments_within_atomic_spheres_μB": {"Co": 2.62, "Ag": 0.53}}, "ground_state": {"method": "r²SCAN+U", "program": "dft", "energy_above_hull_meV_per_atom": 4, "band_gap_eV": 0.36, "magnetic_order": "antiferromagnetic"}, "run_times": {"this_property": ["HSE06 single point with band energies (24 atoms, 24 k-points, bands at 5 k-points, spin-polarised): 63 s on 16 vCPUs (AMD EPYC)."]}}